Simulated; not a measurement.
{"formula": "MgO", "space_group": "Fm-3m", "property": "relaxed structure and ground state", "method": {"name": "r²SCAN", "program": "ABINIT 10.8.3", "in_general": "The crystal is relaxed with density functional theory in ABINIT, a plane-wave PAW code, using r²SCAN, a meta-GGA functional, with spin. DFT starts from a learned potential's guess (PET-MAD or PET-OMat) where that lies near the starting structure, and from the starting structure too where the guess goes far. A few collinear magnetic orders are tried wherever a moment survives, and the relaxation keeps the starting symmetry unless such an order lowers it. All this is at 0 K, for perfectly ordered crystals, without zero-point energy, spin–orbit coupling, a Hubbard U or long-range dispersion forces. ABINIT's PAW files are the JTH set, which was made with PBE.", "caveats": ["With this program's PAW files, the formation energies of some oxides, nitrides and fluorides lay 0.04 to 0.07 eV per atom from another program's in tests."]}, "structure": {"cell": {"a": 4.213}, "sites": [["Mg", "4a", 0, 0, 0], ["O", "4b", 0.5, 0.5, 0.5]], "relaxed_in": "r²SCAN", "starting_structure": "a measured one from the Crystallography Open Database", "before_relaxation": {"space_group": "Fm-3m", "cell": {"a": 4.212}, "sites": [["Mg", "4a", 0, 0, 0], ["O", "4b", 0.5, 0.5, 0.5]]}}, "values": {"volume_Å3_per_atom": 9.35, "density_g_per_cm3": 3.58, "formation_energy_eV_per_atom": -2.961, "band_gap_eV": 5.63, "least_direct_gap_eV": 5.63, "magnetic_order": "none"}, "measured": ["Measured at 298 K: a = 4.212 Å (Fiquet et al., Physics and Chemistry of Minerals, 1999; COD 9006768). The relaxed volume is 0.1% larger."], "notes_on_the_results": {"notes": ["Relaxed MgO: space group Fm-3m, 2 atoms in the primitive cell, 9.35 Å³ per atom, 3.58 g/cm³", "Neighbours: Mg has 6 O at 2.11 Å [MgO₆ octahedron]. O has 6 Mg at 2.11 Å. The shortest Mg–Mg distance is 2.98 Å.", "Formation energy: −2.961 eV per atom, from hcp Mg (space group P6_3/mmc) and O₂ molecules.", "Magnetism: no moments survive from a start with parallel spins.", "Band gap (r²SCAN): 5.63 eV, direct, at Γ."]}, "run_times": {"this_calculation": ["ABINIT, r²SCAN single point, 2 runs (2 atoms): 17 s (10×10×10 k-mesh) and 20 s (6×6×6 k-mesh, spin-polarised, light settings) on 16 vCPUs (AMD EPYC).", "The learned potential PET-OMat, finite-difference Hessian to precondition DFT's relaxation (2 atoms): 10 s on 4 vCPUs (AMD EPYC).", "ABINIT, r²SCAN relaxation (2 atoms, 6×6×6 k-mesh, 2 steps): 23 s on 16 vCPUs (AMD EPYC).", "ABINIT, r²SCAN single point with band energies (2 atoms, 8×8×8 k-mesh, bands at 110 k-points): 27 s on 16 vCPUs (AMD EPYC).", "Together these used 24 vCPU-minutes."]}}